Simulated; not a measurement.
{"step": "H2* → 2 H*", "covered_by": "(MeCp)*, 4 in the cell, or 2.2 a nm²", "abbreviations": {"MeCp": "methylcyclopentadienyl, C6H7"}, "face": "Rh(211)", "about": "Part of a network of reactions for the thermal atomic layer deposition of Rh on itself. The slab was cut from the crystal at rev-vdW-DF2's lattice (a = 3.811 Å), and is 8.4 Å thick, with its lowest 50% of atoms held. It has (111) terraces three atoms wide, between (100) steps. In rev-vdW-DF2's tests of this slab with Cl, CO and an adatom, a finer k-mesh than the energies' moved an energy of adsorption by up to 0.02 eV (1.3%), a wider cell (where the site was the same) by 0.006 eV (0.4%), and more held layers by 0.03 eV (1.7%), where the percentages are of those energies' mean size. The clean slab has no moment in rev-vdW-DF2, but r²SCAN+rVV10 has a magnetic state that is 2 meV an atom lower, which isn't used.", "method": "Plane-wave PAW DFT in our DFT code. rev-vdW-DF2 made the structures and vibrations, from starts that learned potentials proposed, and r²SCAN+rVV10, optB88-vdW and RPBE are single points on those structures. optB88-vdW is close kin to rev-vdW-DF2, so their agreement shows little. RPBE has no dispersion, so it binds large fragments too weakly, to the slab and to each other. A star marks what is adsorbed. Energies are electronic, with no zero-point energy unless they say so. PET-MAD ran with D3 dispersion. The slab is Rh120, with its lowest 60 atoms held, in a cell of 1.78 nm² by 25 Å, with a dipole correction. Its k-mesh is 2×2 shifted for structures and 2×2 shifted for energies, which are extrapolated from a Gaussian smearing of 0.2 eV. Each energy had a search for lower electronic states. rev-vdW-DF2's also tested for a magnet, and the other methods have spin only where it found one. In a bond or a structure the slab's atoms are marked (s) and the layer's (l), and z is from the slab's highest atom under the layer alone. Atoms count as bonded within 1.22 times the sum of their covalent radii plus 0.1 Å, and hollows of different stacking aren't told apart. Wavenumbers are with the slab held still, so by the reduced mass the stretch of a bond to one of its atoms is too low, by up to about half where that atom is much the lighter. The layer is held still too, so the stretch of a heavy atom's bond to one of its light atoms can be several times too low. The layer's copies are spectators, and whatever the equation names is added to them. Every structure has that same count, which stay whole on the slab but are arranged anew, and its energy is taken against the layer alone, as its own search arranged it, which needn't be the lowest way. What is added can squeeze the spectators into the rest of a small cell, which can cost more than on a wide face at this coverage. Only a metal atom that is added, bare or in a complex, may bond to spectators, and not if one of its ligands is their like. Any other bond to one counts as another species, and so as another step. Whether such a layer would form, or last at a process's temperature, isn't tested here. Each reactant and product is at its lowest found, in a cell of its own with the whole layer. But H2* was sought by landing the free molecule, so a lower form may lie behind a barrier. A path may pass through such a form, and the values still count from the given one.", "the_layer_alone_in_rev-vdW-DF2": {"copies_by_their_bonds": {"C to 1 Rh (×5)": 4}}, "search": "The learned potential PET-MAD began 18 scans and 40 guesses with the bonds half made, tried tops in 64 further arrangements of the spectators, and refined the lowest. DFT tried 3 of its lowest paths, and a lower one may exist. Moves between sites, of the spectators too, are taken to be faster than the step.", "known_errors": ["Against 15 barriers of small molecules on Ru, Rh, Ir and NiAl, derived from measurements (three are those of functionals that match molecular beams, one of them RPBE), the mean absolute error was 0.41 eV (46% of the mean size) in rev-vdW-DF2, 0.50 (55%) in r²SCAN+rVV10, 0.35 (39%) in optB88-vdW and 0.16 (18%) in RPBE. On average rev-vdW-DF2 put the 7 from the gas 0.56 eV (77%) too low, the 5 splittings on the surface 0.29 eV (31%) too low and the 3 recombinations 0.28 eV (22%) too high. In rev-vdW-DF2, 29 differences between them of over 0.2 eV (0.87 on average) were 58% off, and 86% had the right sign. So rev-vdW-DF2 missed our pass mark (0.2 eV and 25%, with differences under 50% off and 85% right in sign). RPBE met it. Trends between faces are barely tested. No measured case had a halogen, a precursor or a large ligand, or was on Mo or a silicide.", "That check is of clean faces. Among spectators only two values were checked, water's binding among O on Ru and CO's barrier to burning among O on Rh (with 0.44 of a layer, against the measured 0.5), and the mean absolute error was 0.18 eV (20% of the mean size) in rev-vdW-DF2, 0.33 (37%) in r²SCAN+rVV10, 0.18 (21%) in optB88-vdW and 0.27 (30%) in RPBE. These are too few for a pass.", "A lower arrangement may exist. A fragment that is no step's reactant has seldom had such a start.", "Of 161 random states and tops on covered faces, a search twice as long from another seed found one lower by over 0.1 eV for 29 (18%), by 1.12 eV at most, and only a higher one for 25. It found one for 1 of the 2 that had none.", "In 14 random cases with no spin in the narrower cells, VASP's r²SCAN+rVV10 gave the saddles' heights over their two ends within 0.008 eV of this program's on average (1.0% of their mean size), and 0.04 eV at worst."], "outcome": "On the lowest proposed path DFT found no saddle, and its start relaxed straight to the products. The top is no stationary point: DFT relaxed it with its reacting coordinates held where PET-MAD's path was highest, and with springs on any other bond within the adsorbate that was about to part.", "top_above_the_reactants_eV": {"covered": {"rev-vdW-DF2": 0.06, "r²SCAN+rVV10": 0.02, "optB88-vdW": 0.08, "RPBE": 0.14, "range": "0.12 eV, of values near zero (0.06 eV without RPBE)"}, "clean": {"rev-vdW-DF2": 0.01, "r²SCAN+rVV10": 0.0, "optB88-vdW": 0.03, "RPBE": 0.02}}, "top_above_the_free_molecule_eV": {"covered": {"rev-vdW-DF2": -0.35, "r²SCAN+rVV10": -0.53, "optB88-vdW": -0.27, "RPBE": 0.04, "range": "0.57 eV, 192% of their mean size (0.26 eV without RPBE)", "signs": "differ, but only by RPBE's"}, "clean": {"rev-vdW-DF2": -0.58, "r²SCAN+rVV10": -0.76, "optB88-vdW": -0.5, "RPBE": -0.36}}, "top_above_the_products_eV": {"covered": {"rev-vdW-DF2": 0.64, "r²SCAN+rVV10": 0.69, "optB88-vdW": 0.62, "RPBE": 0.67, "range": "0.07 eV, 11% of their mean size (0.07 eV without RPBE)"}, "clean": {"rev-vdW-DF2": 0.55, "r²SCAN+rVV10": 0.6, "optB88-vdW": 0.55, "RPBE": 0.5}}, "reaction_energy_eV": {"covered": {"rev-vdW-DF2": -0.58, "r²SCAN+rVV10": -0.67, "optB88-vdW": -0.54, "RPBE": -0.52, "range": "0.15 eV, 26% of their mean size (0.13 eV without RPBE)", "signs": "agree"}, "clean": {"rev-vdW-DF2": -0.54, "r²SCAN+rVV10": -0.6, "optB88-vdW": -0.52, "RPBE": -0.48}}, "rates": {"about": "By transition-state theory, at kT/h over the highest in free energy of the top and the two sides, with no tunnelling, diffusion or count of equivalent paths. Where two fragments meet, a constant is per site, and is to be multiplied by both coverages. The adsorbate's atoms vibrate harmonically on a rigid slab, with imaginary modes and those under 50 cm⁻¹ raised to that, which understates the entropy of what is loosely bound. They leave out the layer's own vibrations and the entropy of its arrangements.", "°C": [200, 300, 400], "forward": {"rev-vdW-DF2_zero_point_change_to_the_top_eV": -0.04, "rev-vdW-DF2_prefactor_over_the_top_at_300_°C_per_s": "4.3e+12", "log10_rate_constant_per_s": {"rev-vdW-DF2": [12.4, 12.5, 12.5], "r²SCAN+rVV10": [12.8, 12.8, 12.8], "optB88-vdW": [12.2, 12.3, 12.4], "RPBE": [11.5, 11.8, 11.9], "range": [1.3, 1.0, 0.9], "range_without_RPBE": [0.6, 0.5, 0.4]}}, "backward": {"rev-vdW-DF2_zero_point_change_to_the_top_eV": -0.03, "rev-vdW-DF2_prefactor_over_the_top_at_300_°C_per_s": "1.4e+13", "log10_rate_constant_per_s": {"rev-vdW-DF2": [6.6, 7.8, 8.7], "r²SCAN+rVV10": [6.1, 7.4, 8.3], "optB88-vdW": [6.8, 8.0, 8.8], "RPBE": [6.3, 7.6, 8.4], "range": [0.7, 0.6, 0.5], "range_without_RPBE": [0.7, 0.6, 0.5]}}, "from_the_gas": {"about": "Of an ideal gas that is trapped at every collision, and then either leaves or takes this step, on 15 sites a nm². It assumes a free way to where the path begins, which may be a ready hole in the layer, so the real chance may be orders of magnitude lower.", "collisions_per_site_and_s_at_10_Pa": [57000.0, 52000.0, 48000.0], "log10_chance_per_collision_if_the_way_in_is_free": {"rev-vdW-DF2": [0.0, 0.0, -0.1], "r²SCAN+rVV10": [0.0, 0.0, 0.0], "optB88-vdW": [0.0, -0.1, -0.2], "RPBE": [-2.2, -2.1, -2.0], "range": [2.2, 2.1, 2.0], "range_without_RPBE": [0.0, 0.1, 0.2]}}}, "in_rev-vdW-DF2": {"apart": {"H2*": "H to 1 Rh (×2)", "H*": "H to 2 Rh"}, "along_the_path": {"top": {"eV_against_the_top_on_the_structures_mesh": 0.0, "parting_H1–H2_Å": 0.99, "bonded": "H to 1 Rh (×2)"}, "after": {"eV_against_the_top_on_the_structures_mesh": -0.51, "parting_H1–H2_Å": 2.6, "bonded": "H to 2 Rh (×2)"}}, "at_the_top": {"bonds_to_the_slab_Å": {"H1–Rh(s)": [1.67], "H2–Rh(s)": [1.7]}, "own_bonds_Å": {"H1–H2": 0.99}, "bader_charge_e": -0.08, "bader_charges_e": {"H1": -0.07, "H2": -0.01}, "work_function_eV": {"the_layer_alone": 3.84, "with_it": 3.87}, "wavenumbers_cm-1": "156 315 418 696 1661 1953", "to_the_nearest_spectators_Å": ["H1–H(l) 2.26", "H1–H(l) 2.51", "H2–C(l) 2.58"], "structure_Å": "H1 0.00 0.00 1.54; H2 -0.04 0.89 1.12; Rh(s) -0.36 -0.30 -0.05; H(l) 2.20 -0.45 1.84; H(l) -1.08 -2.14 2.30; C(l) -0.95 3.09 2.11"}}, "notes": ["Some of the clean face's values are from a cell of another width."], "doubts": ["The barrier to getting through the layer from the gas has no estimate here, and may be what limits this step.", "Some of these results are doubtful; see the notes after them."], "notes_on_the_results": {"doubts": ["In rev-vdW-DF2 2 of 4 starts of H2* didn't stay as they were. The lowest of those became 2 H*, 0.45 eV below the given state, which may be short-lived.", "On PET-MAD 23 of 56 starts of H2* broke up, so it may split where it reaches the slab, as most of those starts put it in a ready hole in the layer. Its state is only the lowest that stayed whole.", "On PET-MAD 13 of 40 starts of H2* on the clean face broke up, so it may split as it lands. Its state is only the lowest that stayed whole.", "Another path has a saddle in rev-vdW-DF2, at +0.23 eV from this top."]}, "run_times": ["a search for a fragment's layers with the learned potential PET-MAD (250 atoms): 10,582 s on 16 vCPUs (AMD EPYC).", "anneals by molecular dynamics, and relaxations with a learned potential, and not DFT (172 atoms): 152 s on one shared H100.", "relaxations with a learned potential, and not DFT (172 atoms): 2 s on one shared H100.", "rev-vdW-DF2 relaxation of a slab in our DFT code, 5 runs (172 atoms): 307 to 710 s each on 16 vCPUs (AMD EPYC).", "rev-vdW-DF2 single point on a slab in our DFT code, with a search for lower electronic states, 4 runs (172 to 174 atoms): 93 to 1,140 s each on 16 vCPUs (AMD EPYC, Intel Xeon).", "a search for a fragment's poses with the learned potential PET-MAD (122 atoms): 992 s on 16 vCPUs (Intel Xeon).", "a search for a step's saddles with the learned potential PET-MAD, 2 runs (122 to 174 atoms): 2,650 to 4,967 s each on 16 vCPUs (Intel Xeon).", "a search for a fragment's poses among spectators with the learned potential PET-MAD (174 atoms): 1,617 s on 16 vCPUs (Intel Xeon).", "rev-vdW-DF2 search for a saddle and its ends in our DFT code, with the learned potential PET-MAD choosing the steps (174 atoms): 3,552 s on 16 vCPUs (Intel Xeon).", "r²SCAN+rVV10 single point on a slab in our DFT code, with a search for lower electronic states, 2 runs (172 to 174 atoms): 276 to 316 s each on 16 vCPUs (AMD EPYC).", "optB88-vdW single point on a slab in our DFT code, with a search for lower electronic states, 2 runs (172 to 174 atoms): 132 to 411 s each on 16 vCPUs (Intel Xeon).", "RPBE single point on a slab in our DFT code, with a search for lower electronic states, 2 runs (172 to 174 atoms): 80 to 124 s each on 16 vCPUs (AMD EPYC).", "rev-vdW-DF2 force constants of an adsorbate by finite differences in our DFT code (174 atoms): 1,902 s on 16 vCPUs (Intel Xeon)."]}